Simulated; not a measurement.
{"series": "Scattering at Ir(111), with an ordered layer", "what_changes": "the layer", "about": "These values are gathered from the members' own records, and the series may have further members that aren't given here. A pair of members is compared in the methods that have both. The methods disagree on it if two put it in opposite orders, each by more than any stated margin, and it's otherwise too close to tell if one is within that margin. Signs are counted likewise. A percentage is null where the mean size is within the margin. Agreement between methods doesn't show that they're right.", "quantities": [{"quantity": "drift_lost", "methods_and_checks": [{"for": ["flat and bare"], "about": "Plane-wave PAW DFT in the DFT code gave the probabilities with which the face reflects each Bloch state at the Fermi level of a half-infinite crystal into each other one. Boltzmann's equation then gave what that costs a current along the face, with the crystal's own band velocities and one mean free path for all states. Nothing is fitted. Each face is flat, and was relaxed in r²SCAN in its smallest repeat. All methods share those structures. Faces and their endings were chosen by their geometry, and not by their energies. drift_lost is 0 for a face that keeps every electron's velocity along it, and 1 for a diffuse one, and it passes 1 where electrons are turned back. One minus it is the specularity that gives a thick film the same resistivity under Fuchs' boundary condition on this crystal's own Fermi surface. That isn't the one that the free-electron formula would fit, nor the share that keeps its wavevector. The added resistivity times the thickness is for one such face on a film that is much thicker than the mean free path, and doesn't depend on that path. Both are means over the current's directions in the face, unless one is named. A point defect's cross-section is the rise in drift_lost over the flat bare face's, times the area for each defect. The atoms are frozen. Left out are roughness on scales beyond the cell, any conduction by surface states or by a covering layer itself, collisions while an electron lingers at the face, and a thin film's own quantised bands. This method missed its lab check. The main method differed from 14 measured rises in resistivity of thin single-crystal films, of 6 elemental metals, by a factor of 1.8 on average (all too low), with a guessed roughness or cover and the other face diffuse. In the one magnet it was over fourfold too low. It differed from 12 measured effects of covering or roughening a face by a factor of 2.0 on average, and on differences between one metal's covers did hardly better than predicting none. Nearly all of those measurements are from one laboratory. No compound has a firm check. Earlier calculations of scattering at faces missed too. For adsorbates in eight small cells, a cutoff of 570 eV, a thicker slab and a denser self-consistent mesh each moved drift_lost by at most 1.5%, four times the summed k-points by at most 3% (but one bare face's by 7%), and a deeper and finer relaxation by at most 6%. Cells 1.5 times as wide moved it by at most 3% for four rough faces and by +13% for an oxidised one, and raised four lone adsorbates' cross-sections by 0 to 23%. A smearing of 0.2 eV can itself change a face's reflections. Quantum wave packets, in tight-binding models fitted to DFT, were run on wide unrelaxed films 4 to 10 nm thick, with a lifetime of 15 fs. Their rise over the bulk's resistivity was the following multiple of this model's for the same finite film: 1.07 to 1.4 for rough Cu(111) and Cu(100), 1.4 to 1.6 for rough Rh(111), 1.6 to 2.4 for rough Mo(100), 0.8 to 0.9 for flat Cu(111), 1.2 to 1.3 for flat Rh(111), and 1.6 to 1.9 for flat Mo(100). On flat Cu(100) they gave a rise of 2 to 4%, where this model gives under 0.5%."}, {"for": ["an ordered layer of H, with one on each of the face's smallest repeats", "an ordered layer of O, with one on each of the face's smallest repeats"], "about": "Plane-wave PAW DFT in the DFT code gave the probabilities with which the face reflects each Bloch state at the Fermi level of a half-infinite crystal into each other one. Boltzmann's equation then gave what that costs a current along the face, with the crystal's own band velocities and one mean free path for all states. Nothing is fitted. Structures were relaxed in r²SCAN (with rVV10 under a sheet), in cells about 1 nm wide, but for steps and ordered layers. A learned potential first relaxed any defects and roughness, and annealed or melted any cover that was laid at random, which may have ordered. All methods share those structures. Faces and their endings were chosen by their geometry, and not by their energies. drift_lost is 0 for a face that keeps every electron's velocity along it, and 1 for a diffuse one, and it passes 1 where electrons are turned back. One minus it is the specularity that gives a thick film the same resistivity under Fuchs' boundary condition on this crystal's own Fermi surface. That isn't the one that the free-electron formula would fit, nor the share that keeps its wavevector. The added resistivity times the thickness is for one such face on a film that is much thicker than the mean free path, and doesn't depend on that path. Both are means over the current's directions in the face, unless one is named. A point defect's cross-section is the rise in drift_lost over the flat bare face's, times the area for each defect. The atoms are frozen. Left out are roughness on scales beyond the cell, any conduction by surface states or by a covering layer itself, collisions while an electron lingers at the face, and a thin film's own quantised bands. This method missed its lab check. The main method differed from 14 measured rises in resistivity of thin single-crystal films, of 6 elemental metals, by a factor of 1.8 on average (all too low), with a guessed roughness or cover and the other face diffuse. In the one magnet it was over fourfold too low. It differed from 12 measured effects of covering or roughening a face by a factor of 2.0 on average, and on differences between one metal's covers did hardly better than predicting none. Nearly all of those measurements are from one laboratory. No compound has a firm check. Earlier calculations of scattering at faces missed too. For adsorbates in eight small cells, a cutoff of 570 eV, a thicker slab and a denser self-consistent mesh each moved drift_lost by at most 1.5%, four times the summed k-points by at most 3% (but one bare face's by 7%), and a deeper and finer relaxation by at most 6%. Cells 1.5 times as wide moved it by at most 3% for four rough faces and by +13% for an oxidised one, and raised four lone adsorbates' cross-sections by 0 to 23%. A smearing of 0.2 eV can itself change a face's reflections. Quantum wave packets, in tight-binding models fitted to DFT, were run on wide unrelaxed films 4 to 10 nm thick, with a lifetime of 15 fs. Their rise over the bulk's resistivity was the following multiple of this model's for the same finite film: 1.07 to 1.4 for rough Cu(111) and Cu(100), 1.4 to 1.6 for rough Rh(111), 1.6 to 2.4 for rough Mo(100), 0.8 to 0.9 for flat Cu(111), 1.2 to 1.3 for flat Rh(111), and 1.6 to 1.9 for flat Mo(100). On flat Cu(100) they gave a rise of 2 to 4%, where this model gives under 0.5%."}], "members": [{"member": "flat and bare", "r²SCAN": 0.509, "PBEsol": 0.531, "LAK": 0.48, "PBEsol+SOC": 0.49}, {"member": "an ordered layer of H, with one on each of the face's smallest repeats", "note": "It has one in each 6.4 Å². The layer's amount and order were imposed, and its stability wasn't tested. The layer was given the face's own period, so it can change no wavevector along it, as one with a moiré or with disorder could.", "r²SCAN": 0.452, "PBEsol": 0.474, "LAK": 0.431, "PBEsol+SOC": 0.472}, {"member": "an ordered layer of O, with one on each of the face's smallest repeats", "note": "It has one in each 6.4 Å². The layer's amount and order were imposed, and its stability wasn't tested. The layer was given the face's own period, so it can change no wavevector along it, as one with a moiré or with disorder could.", "r²SCAN": 0.495, "PBEsol": 0.516, "LAK": 0.473, "PBEsol+SOC": 0.494}], "agreement": {"margin": 0.02, "all methods": {"on_each_member's_sign": {"agree": 3, "disagree": 0}, "on_each_pair's_order": {"agree": 1, "disagree": 0, "too_close_to_tell": 2}}, "PBEsol against r²SCAN": {"on_each_member's_sign": {"agree": 3, "disagree": 0}, "on_each_pair's_order": {"agree": 2, "disagree": 0, "too_close_to_tell": 1}, "mean_difference": 0.0217, "mean_absolute_difference_as_percent_of_the_mean_size": 4.5, "mean_absolute_difference_in_changes_between_members_as_percent_of_their_mean_size": 1.8}, "LAK against r²SCAN": {"on_each_member's_sign": {"agree": 3, "disagree": 0}, "on_each_pair's_order": {"agree": 2, "disagree": 0, "too_close_to_tell": 1}, "mean_difference": -0.024, "mean_absolute_difference_as_percent_of_the_mean_size": 4.9, "mean_absolute_difference_in_changes_between_members_as_percent_of_their_mean_size": 14.0}, "PBEsol+SOC against r²SCAN": {"on_each_member's_sign": {"agree": 3, "disagree": 0}, "on_each_pair's_order": {"agree": 1, "disagree": 0, "too_close_to_tell": 2}, "mean_difference": 0.0, "mean_absolute_difference_as_percent_of_the_mean_size": 2.7, "mean_absolute_difference_in_changes_between_members_as_percent_of_their_mean_size": 68.4}}}]}